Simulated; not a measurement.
{"formula": "Rb2MnS2", "space_group": "Ibam", "property": "band gap and magnetic moments under pressure", "method": {"name": "r²SCAN+rVV10, from cells of slightly less and more volume with the shape and atoms relaxed, at 0 K", "program": "dft", "known_error": "In our tests of r²SCAN on nine mostly stiff crystals without moments, the gap's dE/d ln V was on average 1.0 eV from the measured one and its dE/dP 7 meV per GPa, though a soft crystal's error per GPa can be many times that, and those tests say nothing of a magnet's slopes."}, "notes": ["The remaining notes are on the crystal's structure and ground state.", "Without a U, the gap in r²SCAN+rVV10 of a compound with moments on an open d shell can be several times too narrow.", "r²SCAN+rVV10 can choose the wrong magnetic order, or give one to a crystal that really has none."], "values": {"gap_slope_with_pressure_meV_per_GPa": 132, "gap_slope_with_log_volume_eV": -3.71, "least_direct_gap_slope_with_log_volume_eV": -3.54, "log_moment_slope_with_log_volume": 0.14, "hydrostatic_bulk_modulus_GPa": 28.1}, "structure": {"cell": {"a": 7.072, "b": 13.127, "c": 6.184}, "sites": [["Rb", "8j", 0.1561, 0.3516, 0], ["Mn", "4a", 0, 0, 0.25], ["S", "8j", 0.1856, 0.0997, 0]], "relaxed_in": "r²SCAN+rVV10", "starting_structure": "a measured one from the Crystallography Open Database"}, "ground_state": {"method": "r²SCAN+rVV10", "program": "dft", "energy_above_hull_meV_per_atom": 0, "band_gap_eV": 2.64, "magnetic_order": "antiferromagnetic"}, "notes_on_the_results": {"notes": ["With 2% less and more volume (steps of 0.02 in ln V), and the shape and atoms relaxed, in the same magnetic order, the pressure changes by +0.59 and −0.53 GPa, which is a bulk modulus of 28.1 GPa. Each 1% of volume changes a by 0.38%, b by 0.33% and c by 0.29%.", "The r²SCAN+rVV10 gap changes by +74 meV when squeezed and by −74 meV when stretched, so dE/d ln V is −3.71 eV and dE/dP is 132.1 meV per GPa.", "The least direct gap changes by +71 meV when squeezed and by −71 meV when stretched, so its dE/d ln V is −3.54 eV and its dE/dP is 126.0 meV per GPa.", "The integral of the spin density's size, which is 0.93 μB per atom, changes by −0.29% when squeezed and by +0.27% when stretched, so d ln m/d ln V is 0.14."]}, "run_times": {"this_property": ["r²SCAN+rVV10 relaxation in a fixed cell, 6 runs (10 atoms, 128 k-points, spin-polarised): from 8 s (1 step) to 28 s (3 steps) on 16 vCPUs (AMD EPYC), summing to 2.1 min.", "r²SCAN+rVV10 single point with band energies, 3 runs (10 atoms, 128 k-points, spin-polarised): from 17 s (bands at 38 k-points) to 22 s (bands at 47 k-points) on 16 vCPUs (AMD EPYC), summing to 57 s.", "Together these used 48 vCPU-minutes."]}}